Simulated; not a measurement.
{"formula": "Rb3TlAc2O6", "space_group": "C2/m", "property": "band gap", "method": {"name": "HSE06, without phonons or spin–orbit coupling, but for the values that name the coupling", "program": "dft", "known_error": "In our tests on 150 semiconductors to which it gave 1 to 4 eV, HSE06 missed the measured gap by 0.3 eV on average, and was up to about 1 eV too narrow in ionic ones."}, "notes": ["HSE06's band edges were sought on its k-mesh, at points where the ground state's bands lie at or near their edges, and where its own levels pointed to a narrower gap. So a place that symmetry doesn't fix is usually taken from those bands, and is only rough.", "The change that spin–orbit coupling makes to the gap is from HSE06 made self-consistent with it.", "In our tests on 16 gaps under 4 eV, HSE06 with the coupling was 0.2 eV narrower than measured on average, and it can be 1 eV narrower in an ionic crystal.", "Coordinates of k are in the reciprocal axes of the conventional cell."], "values": {"band_gap_eV": 2.72, "gap_type": "indirect", "valence_top_at": "near k = (0.46, 0, −0.57)", "conduction_bottom_at": "Γ", "least_direct_gap_eV": 2.82, "least_direct_gap_at": "Γ", "band_gap_with_spin_orbit_eV": 2.6, "gap_type_with_spin_orbit": "indirect, but nearly direct", "least_direct_gap_with_spin_orbit_eV": 2.62}, "structure": {"cell": {"a": 6.46, "b": 11.193, "c": 6.925, "beta": 107.91}, "sites": [["Rb", "2a", 0, 0, 0], ["Rb", "4g", 0, 0.3408, 0], ["Tl", "2d", 0, 0.5, 0.5], ["Ac", "4h", 0, 0.1671, 0.5], ["O", "4i", 0.244, 0, 0.6895], ["O", "8j", 0.2218, 0.3412, 0.6903]], "relaxed_in": "r²SCAN", "starting_structure": "a calculated one from the Alexandria database"}, "ground_state": {"method": "r²SCAN", "program": "dft", "energy_above_hull_meV_per_atom": 48, "band_gap_eV": 1.85, "band_gap_with_spin_orbit_eV": 1.72, "magnetic_order": "none"}, "run_times": {"this_property": ["HSE06 single point with band energies, 2 runs (12 atoms): 13 s (3×3×3 k-mesh, bands at 2 k-points) and 34 s (36 k-points, bands at 6 k-points) on 16 vCPUs (Intel Xeon).", "HSE06+SOC single point with band energies (12 atoms, 3×3×3 k-mesh, bands at 2 k-points): 8.6 min on 32 vCPUs (Intel Xeon).", "Together these used 4.8 vCPU-hours."]}}